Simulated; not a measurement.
{"formula": "TiV5C6", "space_group": "C2/m", "property": "Bader charges", "method": {"name": "r²SCAN, with Bader's analysis of the density", "program": "our DFT code", "known_error": "In our tests on over 100 crystals, our DFT code's and VASP's mean charges of an element differed by 0.01 e in the median, and by about 0.3 e at most, in perchlorates, where our DFT code's match a calculation with all the electrons."}, "notes": ["A Bader charge is not an oxidation state: in a salt it's usually smaller, and in an alloy it also counts how the atoms share the space.", "Our own script averages the atoms' charges, and gives any maximum of the density on a bond between two like atoms of a non-metal or metalloid to those atoms.", "Electrons between the atoms, as in an electride, count as an atom's unless the density has a maximum there."], "structure": {"cell": {"a": 5.111, "b": 8.851, "c": 5.111, "beta": 109.48}, "sites": [["Ti", "2a", 0, 0, 0], ["V", "2d", 0, 0.5, 0.5], ["V", "4g", 0, 0.3337, 0], ["V", "4h", 0, 0.166, 0.5], ["C", "4i", 0.2534, 0, 0.7491], ["C", "8j", 0.2469, 0.3316, 0.7459]], "relaxed_in": "r²SCAN", "starting_structure": "a calculated one from the Alexandria database"}, "values": {"mean_charges_e": {"Ti": 1.76, "V": 1.62, "C": -1.64}, "mean_basin_volumes_Å3": {"Ti": 7.4, "V": 7.5, "C": 10.7}}, "ground_state": {"method": "r²SCAN", "program": "our DFT code", "energy_above_hull_meV_per_atom": 60, "magnetic_order": "none"}, "run_times": {"this_property": ["Our DFT code, r²SCAN single point with Bader charges (12 atoms, 864 k-points): 23 s on 16 vCPUs (AMD EPYC)."]}}